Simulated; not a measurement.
{"formula": "Mg2CoV2O8", "space_group": "Cmce", "property": "magnetic ground state among collinear orders", "method": {"name": "r²SCAN+U (U = 2.3 eV on Co and 1 eV on V)", "program": "dft", "known_error": "On oxides and halides with a U in our tests, it told rightly whether a magnet has a net moment or is an antiferromagnet in 158 of 184, missed measured ordered moments by 0.3 μB on average, and gave an order to 10 of 11 that really have none. Its competing phases and elements may have used any of our builds. Put on one zero, their energies agreed within 0.13 meV per atom in nine of ten, but about one magnetic run in fifty ended in another state."}, "notes": ["The moments are spins alone, and a site's is that within a sphere whose radius is about 0.4 of its atom's shortest bond.", "In our tests on oxides, the gap in r²SCAN with a U missed measured ones by 0.5 eV on average, and was about as often too wide as too narrow."], "caution": "Some of these results are doubtful; see the notes after them.", "structure": {"cell": {"a": 6.034, "b": 11.435, "c": 8.301}, "sites": [["Mg", "8e", 0.25, 0.1345, 0.25], ["Co", "4a", 0, 0, 0], ["V", "8f", 0, 0.1214, 0.6195], ["O", "8f", 0, 0.0017, 0.247], ["O", "8f", 0, 0.249, 0.7266], ["O", "16g", 0.2288, 0.1177, 0.5004]], "relaxed_in": "r²SCAN+U (U = 2.3 eV on Co and 1 eV on V)", "starting_structure": "a calculated one from the Materials Project"}, "values": {"magnetic_order": "ferromagnetic", "kind_of_order_is_decided_in_this_method": false, "net_moment_μB_per_formula_unit": 3.0, "magnetisation_T": 0.24, "site_moments_μB": {"Co": 2.59, "V": 0.04}, "list_of_orders": [{"order": "spins opposed in none of the Co–Co pairs at 5.13 Å and all at 6.46 Å", "energy_meV_per_magnetic_atom": 0.0}, {"order": "parallel spins", "energy_meV_per_magnetic_atom": 0}, {"order": "spins opposed in half of the Co–Co pairs at 5.13 Å and all at 6.46 Å", "energy_meV_per_magnetic_atom": 0.5}, {"order": "spins opposed in half of the Co–Co pairs at 5.13 Å and none at 6.46 Å", "energy_meV_per_magnetic_atom": 0.5}, {"order": "spins opposed in all of the Co–Co pairs at 5.13 Å and all at 6.46 Å", "energy_meV_per_magnetic_atom": 1.1}]}, "ground_state": {"method": "r²SCAN+U", "program": "dft", "energy_above_hull_meV_per_atom": 0}, "notes_on_the_results": {"notes": ["By their coarse meshes of k-points, the list's energies can be several meV off.", "The magnetic order is undecided, since the lowest states are too close to rank with confidence. One of them has opposed spins and no net moment, and the values are for another.", "This is the lowest state found from eight collinear starts. The list's distances and energies, per Co, are from rougher runs with fewer k-points, on the structure relaxed from parallel spins. With the full k-points, and relaxed only where that promised a gain, the best other state lies within 0.1 meV per Co of it. In the rougher runs, an opposed order at +1.1 meV per Co has a gap in r²SCAN+U that is 0.09 eV wider than parallel spins'. The list leaves out further states, from +0.8 up.", "The electrons with a U may settle in several states, and this is the lowest that a search found in this cell."]}}